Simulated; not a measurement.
{"formula": "As2O3", "space_group": "P2_1/c", "property": "an insulator's optical gap, which is its quasiparticle gap less the exciton's binding", "method": {"name": "G₀W₀ with the Bethe–Salpeter equation, starting from the crystal as relaxed in r²SCAN+rVV10", "program": "dft", "as_run": ["Optical gap by G₀W₀ and the Bethe–Salpeter equation, in the DFT code, from r²SCAN's states on its structure from r²SCAN+rVV10. Spin–orbit coupling, phonons and the ions' screening are left out."], "by_quantity": ["optical gap: G₀W₀ and the Bethe–Salpeter equation, for the lowest exciton, which may be dark or indirect; estimated for the indirect exciton, with the direct one at 5.48 eV"], "in_general": "The lowest singlet exciton's binding energy is taken off G₀W₀'s gap from r²SCAN, which copper can make 1 eV too low. Spin–orbit coupling, phonons and the ions' screening are left out. The result missed 45 measured optical gaps above 3 eV by 0.4 eV on average, against HSE06's 0.8. It was 0.3 eV too high in d⁰ and f⁰ oxides under 5 eV, probably partly because our basis is incomplete, and averaged 0.3 too low above 5 eV. The DFT code calculates the quasiparticle levels and solves the equation. Our own scripts extrapolate both in k-points and basis, subtract the binding from the gap, and use the Wannier–Mott formula for an exciton that is too wide.", "caveats": ["No parameter was fitted to measurement, but r²SCAN is G₀W₀'s usual start here because it came nearest to measured gaps in tests, which may have included this crystal."]}, "notes": ["Optical gap by G₀W₀ and the Bethe–Salpeter equation, in the DFT code, from r²SCAN's states on its structure from r²SCAN+rVV10. Spin–orbit coupling, phonons and the ions' screening are left out."], "values": {"optical_gap_by_G₀W₀_and_the_Bethe–Salpeter_equation_in_eV": "5.32 (estimated for the indirect exciton, with the direct one at 5.48 eV)", "energy_of_the_lowest_direct_exciton_by_G₀W₀_and_the_Bethe–Salpeter_equation_in_eV": 5.48, "excess_of_the_least_direct_gap_over_the_band_gap_by_G₀W₀_before_the_exciton_in_eV": 0.16, "binding_energy_of_the_exciton_that_the_optical_gap_counts_in_eV": 0.68, "band_gap_by_G₀W₀_before_the_exciton_in_eV": 6.0, "is_found_to_have_a_dark_or_weak_lowest_exciton_with_no_bright_line_within_0.4_eV_(counted_as_no_if_its_brightness_isn't_calculated)": false}, "structure": {"cell": {"a": 4.525, "b": 12.846, "c": 6.68, "beta": 127.92}, "sites": [["As", "4e", 0.1551, 0.1481, 0.1493], ["As", "4e", 0.2852, 0.099, 0.7412], ["O", "4e", -0.0005, 0.5998, 0.6564], ["O", "4e", 0.1408, 0.2177, 0.5678], ["O", "4e", 0.313, 0.6399, 0.4491]], "relaxed_in": "r²SCAN+rVV10", "starting_structure": "a measured one from the Crystallography Open Database"}, "notes_on_the_results": {"notes": ["Band gap by G₀W₀: 6.00 eV, indirect, from a point near k = (0.09, 0.06, 0.02) to a point near k = (0.38, 0, −0.63). The least direct gap is 6.16 eV, at a point near k = (0.32, 0, −0.61). Here k is in the reciprocal axes of the conventional cell.", "On r²SCAN's bands, all moved by one shift, the equation binds the lowest singlet exciton by 0.76 eV below the least direct gap, with an electronic permittivity of 3.48 in the random-phase approximation, after numerical corrections to the 0.71 and 0.71 eV that meshes of 40 and 64 k-points give. On G₀W₀'s own levels, by a run on a coarse mesh, that becomes 0.68 eV.", "The lowest singlet is bright.", "Optical gap: 5.32 eV, with a numerical error of about 0.09 eV. That is an estimate of the indirect exciton's energy. Only the direct exciton is calculated, which lies at 5.48 eV, and the indirect one is taken to be bound as strongly. A compact exciton gains less from an indirect gap, so the real edge may lie somewhat higher. Light makes an indirect exciton only with a phonon, so absorption begins weakly."], "on_the_method": {"caveats": ["Optical gap: 5.32 eV, with a numerical error of about 0.09 eV. That is an estimate of the indirect exciton's energy."], "uncertainty_of_the_calculation": {"optical gap": "0.09 eV"}}}, "run_times": {"this_calculation": ["G₀W₀@r²SCAN quasiparticle energies with their ground state, 3 runs (20 atoms): from 96 s (4 k-points, 792 bands, 100 eV screening cutoff) to 6.6 min (10 k-points, 792 bands, 100 eV screening cutoff) on 4 vCPUs (AMD EPYC), summing to 11 min.", "G₀W₀@r²SCAN quasiparticle energies with their ground state, 2 runs (20 atoms): 2.7 min (4 k-points, 1,570 bands, 165 eV screening cutoff) and 5.7 min (18 k-points, 792 bands, 100 eV screening cutoff) on 16 vCPUs (AMD EPYC).", "G₀W₀@r²SCAN quasiparticle energies with their ground state (20 atoms, 4 k-points, 3,012 bands, 260 eV screening cutoff): 9.5 min on 60 vCPUs (AMD EPYC).", "r²SCAN+rVV10 single point with band energies (20 atoms, 30 k-points, bands at 13 k-points): 10 s on 16 vCPUs (AMD EPYC).", "r²SCAN single point (20 atoms, 30 k-points): 12 s on 4 vCPUs (AMD EPYC).", "r²SCAN single point (20 atoms, 120 k-points): 17 s on 16 vCPUs (Intel Xeon).", "r²SCAN single point with band energies, 6 runs (20 atoms): from 7 s (30 k-points, bands at 45 k-points) to 26 s (30 k-points, bands at 83 k-points) on 16 vCPUs (AMD EPYC), summing to 72 s.", "r²SCAN DFPT permittivity and Born charges with their ground state (20 atoms, 48 k-points, 192-point k-mesh for the field's response in a reduced basis): 2.6 min on 16 vCPUs (AMD EPYC).", "BSE@r²SCAN singlet and triplet excitons with their ground state and RPA screening, 4 runs (20 atoms, 20 valence and 12 conduction bands, 246 empty bands in the screening, 50 eV screening cutoff): from 37 s (16 k-points) to 10 min (64 k-points) on 16 vCPUs, summing to 14 min.", "BSE@r²SCAN singlet and triplet excitons with their ground state and RPA screening (20 atoms, 16 k-points, 40 valence and 47 conduction bands, 803 empty bands in the screening, 110 eV screening cutoff): 5.0 min on 32 vCPUs (Intel Xeon).", "BSE@G₀W₀@r²SCAN singlet exciton with its quasiparticle energies and ground state (20 atoms, 40 k-points, 20 valence and 12 conduction bands, 696 empty bands in the screening, 100 eV screening cutoff): 40 min on 16 vCPUs (AMD EPYC).", "Together these used 31 vCPU-hours."]}}